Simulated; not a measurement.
{"formula": "InAl3As4", "space_group": "P-43m", "property": "a dopant's or impurity's charge states, levels and formation energy", "of": {"defect": "Hf on In's site"}, "series": ["Guests on In's site in InAl3As4 (P-43m)", "Hf on In's site in different crystals"], "results": {"r²SCAN": {"method": {"name": "r²SCAN supercell at one k-point, searched from several starting structures in PBEsol, corrected for its size, and set against HSE06's band edges, with the energies of the states that are stable or nearly so from a larger supercell of 96 atoms", "program": "VASP 6.6.1 for the supercells and the alignment of the band edges, and our DFT code for the host's permittivities, gap in HSE06 and competing phases, with our own scripts for the search, the relaxations and the size correction", "known_error": "As it's run here, against 33 measured levels of 4d and 5d metals on a site (21 in Si or Ge), this method was 0.18 eV off on average, or 14% of the gap (35% at worst), and mostly too high, where guessing mid-gap is 26% off. Any that it didn't find in the gap (5) count as at its edge. That passed our mark. As it's run here, 16 levels of single donors were 0.12 eV from measured ones on average, or 39% of their mean depth. It gave no value for 4 more, which may be the harder ones. The tests of the method as it's run here weren't blind: the calculation, and our rules for which values count, were refined after results on those cases had been seen, though nothing was fitted to them. With earlier builds and no larger supercell, a blind test missed our pass mark on 20 donors, whose depths were 0.15 eV from measured ones on average (75% of the mean depth). Formation energies were checked only for 8 interstitial 3d metals in Si, and were 0.43 eV (16%) from measured ones on average, and mostly too low.", "formation_energies": "They are VASP's, all shifted by under 0.01 eV, which is our DFT code's difference from it on single points at a charge of +1, each with its own elements. That is because VASP's PAW files here are lighter."}, "values": {"host_band_gap_in_HSE06_eV": 2.15, "stable_charges": [1, 0], "further_charges_may_be_stable": true, "transition_levels": [{"charges": "+1/0", "rests_on": "the carrier's orbital in the distorted cell without it, which avoids self-interaction", "above_valence_band_eV": 1.64, "below_conduction_band_eV": 0.51, "kind": "electron localised at the defect"}], "formation_energy_with_fermi_level_at_valence_band_top_eV": {"+1": 0.79, "0": 2.43, "-1": 4.91, "-2": 7.26}, "formation_energy_with_fermi_level_in_mid_gap_eV": 1.86, "growth_for_these_energies": {"favours_the_defect": "most", "chemical_potentials_from_elements_at_0_K_eV": {"Hf": -1.52, "In": 0.0}, "in_equilibrium_with": ["the phases into which the crystal would decompose, in its place", "solid InAs from the Materials Project", "solid HfAs from the Materials Project"]}, "unpaired_electrons": {"+1": 0, "0": 1}, "capture_of_a_carrier": {"charge_before": 0, "captures": "hole", "zero_phonon_line_eV": 1.64, "relaxation_energy_eV": 0.09, "mean_phonon_energy_meV": null, "huang_rhys_factor": null, "classical_barrier_to_nonradiative_capture_eV": null, "emission_peak_if_radiative_eV": 1.55, "emission_width_at_300_K_eV": 0.16}}, "bader_charges": {"method": "Bader's partition of r²SCAN's density in our DFT code, on VASP's structures and spins, in units of e. They are usually much smaller than formal charges.", "by_the_cell's_charge": {"+1": {"guest": 1.86, "atom_that_it_replaces": 0.83, "nearest_neighbours": [{"element": "As", "count": 4, "mean_charge": -1.88, "in_the_perfect_crystal": -1.78}]}}}, "second_code": {"method": "Our DFT code repeated the stable states in r²SCAN as single points on VASP's structures and spins, with its own PAW files and its own energies of the elements. It then searched each for a lower electronic state, with the spin free and the atoms held. The structures, the band edges, any change in a larger supercell and any hydrogen-like estimate are taken from the first calculation, so those aren't checked. For a localised carrier only the closed shell at its structure was repeated, since its energy is taken from that.", "levels_above_valence_band": {"(+1/0)": {"VASP_eV": 1.64, "dft_eV": 1.64, "difference_as_percent_of_the_gap": -0.1}}, "formation_energy_from_the_elements_in_mid_gap": {"VASP_eV": 0.34, "dft_eV": 0.34, "difference_as_percent": 0.3}, "search_by_charge": {"+1": "It found no state more than 0.05 eV lower."}}}, "HSE06": {"method": {"name": "HSE06 supercell at one k-point, with the atoms relaxed from where r²SCAN left them after a search in PBEsol, and corrected for its size, with r²SCAN's changes of energy in a larger supercell of 96 atoms", "program": "Our DFT code, after the semilocal runs in VASP 6.6.1, with our own scripts for the search, the relaxations and the size correction", "known_error": "As it's run here, against 33 measured levels of 4d and 5d metals on a site (21 in Si or Ge), this method was 0.12 eV off on average, or 10% of the gap (32% at worst), and mostly too high, where guessing mid-gap is 26% off. Any that it didn't find in the gap (6) count as at its edge. That passed our mark. As it's run here, 19 levels of single donors were 0.10 eV from measured ones on average, or 32% of their mean depth. It gave no value for 1 more, which may be the harder ones. The tests of the method as it's run here weren't blind: the calculation, and our rules for which values count, were refined after results on those cases had been seen, though nothing was fitted to them. With an earlier build of VASP, no larger supercell and the atoms held, a blind test missed our pass mark on 20 donors, whose depths were 0.13 eV from measured ones on average (59% of the mean depth)."}, "values": {"host_band_gap_eV": 2.15, "stable_charges": [1, 0], "further_charges_may_be_stable": true, "transition_levels": [{"charges": "+1/0", "above_valence_band_eV": 1.68, "below_conduction_band_eV": 0.47}], "capture_of_a_carrier": {"charge_before": 0, "captures": "hole", "zero_phonon_line_eV": 1.68, "relaxation_energy_eV": 0.12, "mean_phonon_energy_meV": null, "huang_rhys_factor": null, "classical_barrier_to_nonradiative_capture_eV": null, "emission_peak_if_radiative_eV": 1.56, "emission_width_at_300_K_eV": 0.18}}}, "DD-RSH-CAM": {"method": {"name": "DD-RSH-CAM supercell at one k-point, with the atoms relaxed from where r²SCAN left them after a search in PBEsol, and corrected for its size, with r²SCAN's changes of energy in a larger supercell of 96 atoms", "program": "Our DFT code, after the semilocal runs in VASP 6.6.1, with our own scripts for the search, the relaxations and the size correction", "known_error": "As it's run here, against 31 measured levels of 4d and 5d metals on a site (21 in Si or Ge), this method was 0.17 eV off on average, or 13% of the gap (32% at worst), and mostly too high, where guessing mid-gap is 25% off. Any that it didn't find in the gap (6) count as at its edge. That passed our mark. It gave no value for 2 more. As it's run here, 20 levels of single donors were 0.15 eV from measured ones on average, or 50% of their mean depth, and mostly too deep. The tests of the method as it's run here weren't blind: the calculation, and our rules for which values count, were refined after results on those cases had been seen, though nothing was fitted to them. With an earlier build of VASP, no larger supercell and the atoms held, a blind test missed our pass mark on 17 donors, whose depths were 0.19 eV from measured ones on average (79% of the mean depth)."}, "values": {"host_band_gap_eV": 2.26, "stable_charges": [1, 0], "further_charges_may_be_stable": true, "transition_levels": [{"charges": "+1/0", "above_valence_band_eV": 1.73, "below_conduction_band_eV": 0.53}], "capture_of_a_carrier": {"charge_before": 0, "captures": "hole", "zero_phonon_line_eV": 1.73, "relaxation_energy_eV": 0.1, "mean_phonon_energy_meV": null, "huang_rhys_factor": null, "classical_barrier_to_nonradiative_capture_eV": null, "emission_peak_if_radiative_eV": 1.63, "emission_width_at_300_K_eV": 0.17}}}}, "agreement": "The functionals r²SCAN, HSE06 and DD-RSH-CAM agree that this defect can turn positive (a donor level), and that it is stable at a charge of +1 and 0. A level counts here however deep it is, and needn't dope the crystal. Further charges may be stable in each. The one level that can be compared is (+1/0): r²SCAN, HSE06 and DD-RSH-CAM put it 76%, 78% and 77% of the way up their gaps, and differ by 2% of the gap. These results aren't independent: the hybrids start from r²SCAN's structures and spins, or from each other's, and try no other charge, and r²SCAN takes HSE06's band edges.", "formation_energy_from_the_elements_in_mid_gap": {"about": "The guest comes from its element at 0 K, and any atom that it replaces returns to its own, so no compound limits their chemical potentials. The Fermi level is in the middle of HSE06's gap, and each method has its own lowest charge there. The elements have r²SCAN's structures and magnetic orders in each method, but for weak moments and moves worth under 0.05 eV, and any change that r²SCAN found in a larger supercell is added in each. Unless it's noted otherwise, the r²SCAN and rev-vdW-DF2 values are VASP's, shifted by our DFT code's difference from it on single points in r²SCAN. The HSE06 value comes from the same code and supercells as its levels, with no dispersion forces. The rev-vdW-DF2 value comes from single points in VASP on r²SCAN's structures and spins, at each charge within 0.5 eV of the lowest in r²SCAN. HSE06's and rev-vdW-DF2's formation energies haven't been checked against measurements. HSE06's value rests on elemental Hf, and a hybrid is poorly suited to a metal with partly filled d bands.", "r²SCAN": {"program": "VASP, shifted towards our DFT code", "charge": 1, "energy_eV": 0.34}, "HSE06": {"program": "our DFT code", "charge": 1, "energy_eV": 0.38, "by_charge_with_fermi_level_at_valence_band_top_eV": {"+1": -0.69, "0": 0.98}}, "rev-vdW-DF2": {"program": "VASP, shifted towards our DFT code", "charge": 1, "energy_eV": 0.42}, "agreement": {"on_the_sign": "they agree", "spread_eV": 0.08, "spread_as_percent_of_the_mean_size": 21}}, "explaining_quantities": {"about": "These are for the first supercell, and the charges that came out stable, except those whose energy is only an estimate. Each functional relaxes from the last one's structure, and stops once it's predicted to gain under 8 meV more (16 in r²SCAN, after its first step), so distances may be a few hundredths of an Å off its own minimum, or still the last one's. One k-point can split bonds that should be equal, by as much as 6% for a soft centre in a narrow gap, and so a splitting of that size doesn't show a real distortion. A guest's move off its site may be false too. Orbitals are Kohn–Sham ones at the supercell's one k-point, which misses the band edges, and count from that functional's own valence-band top with no correction for the cell's charge, so they aren't transition levels. The nearest atoms needn't all be bonded.", "host_band_edges_on_r²SCAN's_structure_with_the_mean_potentials_aligned": {"r²SCAN": {"valence_band_top_eV": 0.0, "conduction_band_bottom_eV": 1.87}, "HSE06": {"valence_band_top_eV": -0.21, "conduction_band_bottom_eV": 1.94}}, "host_static_permittivity_in_r²SCAN_principal_values": [11.2, 11.2, 11.2], "r²SCAN": {"moments_and_shares": "within VASP's atomic spheres", "nearest_atoms_of_the_replaced_atom_Å": {"As": [2.61, 2.61, 2.61, 2.61]}, "by_charge": {"+1": {"no_atom_moved_in_this_functional": true, "nearest_atoms_Å": {"As": [2.56, 2.57, 2.57, 2.57]}, "guest_off_its_site_Å": 0.03, "largest_move_of_a_host_atom_Å": 0.06, "the_cell's_moment_μB": 0, "highest_filled_orbital": {"eV": -0.53, "percent_on_the_guest": 1}, "lowest_empty_orbital": {"eV": 1.72, "percent_on_the_guest": 72}}, "0": {"nearest_atoms_Å": {"As": [2.59, 2.59, 2.59, 2.59]}, "guest_off_its_site_Å": 0.01, "largest_move_of_a_host_atom_Å": 0.04, "percent_of_the_trapped_carrier_on_the_guest": 74}}}, "HSE06": {"moments_and_shares": "Hirshfeld's and Voronoi's, in our DFT code", "nearest_atoms_of_the_replaced_atom_Å": {"As": [2.6, 2.6, 2.6, 2.6]}, "by_charge": {"+1": {"nearest_atoms_Å": {"As": [2.59, 2.59, 2.59, 2.59]}, "guest_off_its_site_Å": 0.02, "largest_move_of_a_host_atom_Å": 0.04, "the_cell's_moment_μB": 0, "highest_filled_orbital": {"eV": -0.57, "percent_on_the_guest": 1}, "lowest_empty_orbital": {"eV": 2.13, "percent_on_the_guest": 45}}, "0": {"nearest_atoms_Å": {"As": [2.61, 2.61, 2.61, 2.61]}, "guest_off_its_site_Å": 0.01, "largest_move_of_a_host_atom_Å": 0.03, "the_cell's_moment_μB": 1, "moment_on_the_guest_μB": 0.64, "highest_filled_orbital": {"eV": 1.55, "percent_on_the_guest": 55}, "lowest_empty_orbital": {"eV": 2.41, "percent_on_the_guest": 16}}}}, "DD-RSH-CAM": {"moments_and_shares": "Hirshfeld's and Voronoi's, in our DFT code", "nearest_atoms_of_the_replaced_atom_Å": {"As": [2.61, 2.61, 2.61, 2.61]}, "by_charge": {"+1": {"nearest_atoms_Å": {"As": [2.59, 2.59, 2.59, 2.59]}, "guest_off_its_site_Å": 0.02, "largest_move_of_a_host_atom_Å": 0.04, "the_cell's_moment_μB": 0, "highest_filled_orbital": {"eV": -0.57, "percent_on_the_guest": 1}, "lowest_empty_orbital": {"eV": 2.24, "percent_on_the_guest": 43}}, "0": {"no_atom_moved_in_this_functional": true, "nearest_atoms_Å": {"As": [2.6, 2.6, 2.6, 2.6]}, "guest_off_its_site_Å": 0.01, "largest_move_of_a_host_atom_Å": 0.04, "the_cell's_moment_μB": 1, "moment_on_the_guest_μB": 0.62, "highest_filled_orbital": {"eV": 1.54, "percent_on_the_guest": 53}, "lowest_empty_orbital": {"eV": 2.51, "percent_on_the_guest": 16}}}}}, "structure": {"host": {"relaxed_in": "r²SCAN", "relaxed_by": "our DFT code", "cell": {"a": 5.781}, "sites": [["In", "1a", 0, 0, 0], ["Al", "3c", 0, 0.5, 0.5], ["As", "4e", 0.2605, 0.2605, 0.2605]], "starting_structure": "an ordered model of a disordered alloy, made by putting other elements into a structure from the Materials Project or the Crystallography Open Database and relaxing it with the learned potential PET-OMat"}, "defect_in_r²SCAN": {"supercell_vectors_Å": [[-5.781, -5.781, 5.781], [-5.781, 5.781, 5.781], [-5.781, 0.0, -11.561]], "the_16_nearest_atoms_from_the_guest_by_charge_Å": {"+1": [["As", 1.49, 1.47, 1.48], ["As", -1.48, 1.47, -1.5], ["As", 1.47, -1.49, -1.48], ["As", -1.47, -1.51, 1.47], ["Al", -0.02, 2.88, 2.9], ["Al", -2.9, 2.88, 0.01], ["Al", -2.9, 0.0, 2.89], ["Al", 2.91, 2.88, -0.03], ["Al", 0.03, 2.88, -2.91], ["Al", 2.91, -0.04, 2.89], ["Al", 0.04, -2.92, 2.89], ["Al", -2.9, -0.04, -2.91], ["Al", -2.89, -2.92, -0.04], ["Al", 2.9, 0.0, -2.91], ["Al", 2.9, -2.92, 0.01], ["Al", -0.03, -2.91, -2.91]], "0": [["As", 1.5, 1.51, 1.47], ["As", -1.5, 1.51, -1.48], ["As", -1.49, -1.51, 1.48], ["As", 1.49, -1.51, -1.48], ["Al", 2.89, 0.0, 2.87], ["Al", -2.88, 0.0, 2.88], ["Al", -2.89, 0.0, -2.88], ["Al", 2.88, 0.0, -2.89], ["Al", 0.0, 2.9, 2.88], ["Al", 0.01, -2.9, 2.89], ["Al", 0.0, 2.9, -2.89], ["Al", -0.01, -2.9, -2.89], ["Al", 2.9, -2.91, -0.01], ["Al", -2.9, -2.91, 0.0], ["Al", -2.91, 2.91, 0.0], ["Al", 2.91, 2.91, -0.01]]}}}, "notes": {"on all the methods": ["Charges from +1 to −3 were calculated, in a supercell of 48 atoms whose images lie 10.0 Å apart. There, at one mean-value k-point, away from Γ, VASP relaxed 40 defect structures with PBEsol, and then, with r²SCAN, the best at each charge that the defect held. A relaxation stops, often at its first step in the second functional, once it is predicted to gain under 4 meV more in the first or 8 meV in the second (16 after its first step), and that gain is counted. One that runs out of steps may have up to 50 meV left. The size correction (after Kumagai and Oba) uses a static permittivity of 11.2. Of the structures in PBEsol, 12 began from random distortions, at charges of +1, 0 and −1. Where PBEsol left other forms near the best there, the lowest few were relaxed in r²SCAN too. Last, six in PBEsol began from the best structure of a nearby charge. That stage found no clearly lower state that is counted.", "Only the nearest neighbours are listed, so longer bonds may be left out.", "Every value leaves out spin–orbit coupling, which in r²SCAN narrows the host's gap by 0.10 eV (5%). It is strong in the 5d shell of Hf, so any level or spin that involves that shell is less sure.", "The host was relaxed with its symmetry kept. On a coarser k-mesh that both codes took, VASP's gap with the supercell's PAW files differs from our DFT code's in HSE06 by +0.001 eV (+0.0%), and in DD-RSH-CAM by +0.015 eV (+0.7%).", "DD-RSH-CAM's share of exact exchange comes from the electronic permittivity in r²SCAN, and wasn't made self-consistent. Fitted to the screening in the random-phase approximation on r²SCAN's bands, its inverse range is 1.19 Å⁻¹.", "The search can still miss a lower structure. In 91 settled defects of a random sample, twelve further random starting structures at each charge that they held lowered the least energy at some Fermi level by over 0.1 eV in 11, in r²SCAN's first supercell. The median of those falls was 0.4 eV (17% of the gap), and the largest 1.9 eV. Counting unstable charges too, 27 of 424 states fell by over 0.1 eV. This record's values include no such further random structures.", "To scale any error here, 0.1 eV is 4.6% of this crystal's gap in HSE06. The tests and other runs of ours that the methods' notes cite mostly used earlier builds of the programs."], "on r²SCAN": ["Aligned by the mean electrostatic potential, HSE06's valence-band top lies 0.21 eV below r²SCAN's, and its conduction-band bottom 0.07 eV above r²SCAN's, whose gap is 1.87 eV with the supercell's settings. Unless it is said below, a deep level stays put while those edges move, so its depth changes by that edge's shift.", "With r²SCAN, VASP also relaxed the states that are stable or nearly so in a larger supercell, of 96 atoms whose images lie 14.2 Å apart, and corrected them likewise. That changed their energies by −0.02 eV at +1, −0.02 eV at 0 and −0.04 eV at 0 with the electron trapped. The results include those changes, while the structures and the relaxation that follows a capture are the first cell's. Any other charge takes the change of the nearest one that was repeated without a trapped carrier. Counting from the valence-band top, the first cell alone gave (+1/0) at 1.66 eV.", "At the level (+1/0) the electron is localised on a single Hf (one with 4 As neighbours). Its energy is taken from the orbital that it fills, in the distorted cell with that orbital empty, since r²SCAN would spread it out, and moves with the conduction-band bottom from r²SCAN to HSE06. It isn't known whether the defect can turn negative, since no starting structure put a second electron into the first one's distortion.", "At a charge of +1, it has 4 As at 2.57 Å, where In had 4 As at 2.61 Å. At a charge of 0 the defect has the localised electron. 74% of its orbital is on one Hf. The Hf's 4 bonds to As, of 2.57 Å, lengthen by 0.02 Å.", "These energies put the crystal 11 meV per atom above its competing phases of other formulas, which is within the functional's error, so it is taken as level with them, which narrows the chemical potentials' range or fixes them.", "At a charge of 0 the defect can capture a hole from the valence-band top, which frees 1.64 eV. The atoms then move, by 1.2 amu^½ Å in mass-weighted distance, and give 0.09 eV to phonons, so the emission peaks at 1.55 eV. Of that relaxation, 0.04 eV is the correction for the cell's size, mostly for the ions' polarisation beyond it. The motion and its forces are only those within the cell. They relax too little within the cell for the phonons' energy to be told from noise, but by a classical estimate the band is 0.16 eV wide at half its height at 300 K. As it came, that energy is 35 meV, for a Huang–Rhys factor of 2.6, which is only for information. The two states' parabolas cross 6.6 eV up, which is the classical barrier to capture without light. Any error in HSE06's gap passes into these energies. This isn't the light of a transition within Hf's own d or f shells, which wasn't calculated. With so little relaxation the barrier can't be told from noise either. In our tests of an earlier version of this method in GaN, emission peaks were 0.15 to 0.9 eV too low, or 4 to 26% of its gap.", "Where Hf has a partly filled d or f shell, its levels are less sure, since r²SCAN misplaces such a shell.", "With the Fermi level at the valence-band top, the formation energy is 10.08 eV at a charge of −3. By these runs that charge is never stable, and in a larger cell the defect may not keep it.", "The chemical potentials rest on energies at 0 K in r²SCAN, by our DFT code, of the elements, the host and any competing phases, each relaxed within its symmetry and searched for lower magnetic states in small cells. Those phases were picked from lists of known and predicted crystals by earlier calculations and learned potentials' estimates, so one may have been missed. Unmeasured cells that seem to be only the host with a little of the guest weren't counted.", "The formation energy depends only on the difference between the two chemical potentials, and other pairs may give the same."], "on HSE06": ["Our DFT code then relaxed the perfect cell and seven of the defect's structures in HSE06, on the same lattice. The perfect cell's atoms moved by up to 0.01 Å, which gained 0.00 eV, and the defect's structures were given the same moves beforehand. The valence-band top and the gap of 2.15 eV are HSE06's by our DFT code for the crystal's own cell, whose atoms were relaxed likewise, but on a k-mesh and with its symmetry kept. That hardly changed the gap.", "At each structure's end our DFT code searched for a lower electronic state, with the net spin free. The atoms were held in that search, so it can miss a state that is lower only once they have moved. For the states that count it found none more than 0.03 eV lower.", "With r²SCAN, VASP also relaxed the states that are stable or nearly so in a larger supercell, of 96 atoms whose images lie 14.2 Å apart, and corrected them likewise. That changed their energies by −0.02 eV at +1 and −0.04 eV at 0. HSE06 wasn't run in that cell, and its energies at those charges are given the same changes. Any other charge takes the change of the nearest one that was repeated without a trapped carrier. Where its own electron is spread and not trapped, that state takes the change of the one without it.", "As the Fermi level rises through the gap, the defect's charge goes from +1 to 0. (+1/0) lies 1.68 eV above the valence-band top and 0.47 eV below the conduction-band bottom. No negative state was found to be stable in the gap (but no starting structure put a second electron into the first one's distortion).", "Counting from the valence-band top, the study from r²SCAN's energies, in the same gap, has (+1/0) at 1.64 eV. That study's energy at a charge of 0 isn't plain r²SCAN's, whose self-interaction tends to spread a carrier. The trapped electron's energy is taken from its orbital, as calculated in the same structure without that carrier.", "At a charge of +1, it has 4 As at 2.59 Å, where In had 4 As at 2.60 Å. At a charge of 0, with one unpaired electron and 64% of the atoms' spin on one Hf, it has 4 As at 2.61 Å, where In had 4 As at 2.60 Å.", "The defect's own relaxation in HSE06 gained 0.02 eV at +1, 0.01 eV at 0, 0.03 eV at −1, 0.02 eV at −2 and 0.01 eV at −3. With self-interaction taken out, the study in r²SCAN traps an electron 0.51 eV from the conduction-band bottom, at a charge of 0. Methods can differ by half an eV or more on such a carrier, even on one structure.", "At a charge of 0 the defect can capture a hole from the valence-band top, which frees 1.68 eV. The atoms then move, by 1.2 amu^½ Å in mass-weighted distance, and give 0.12 eV to phonons, so the emission peaks at 1.56 eV. Of that relaxation, 0.05 eV is the correction for the cell's size, mostly for the ions' polarisation beyond it. The motion and its forces are only those within the cell. They relax too little within the cell for the phonons' energy to be told from noise, but by a classical estimate the band is 0.18 eV wide at half its height at 300 K. As it came, that energy is 36 meV, for a Huang–Rhys factor of 3.2, which is only for information. The two states' parabolas cross 5.2 eV up, which is the classical barrier to capture without light. Any error in HSE06's gap passes into these energies. This isn't the light of a transition within Hf's own d or f shells, which wasn't calculated. With so little relaxation the barrier can't be told from noise either. This hybrid's light, as it's calculated here, wasn't checked against measurement.", "Where Hf has a partly filled d or f shell, its levels are less sure, since its starting structures and spins come from semilocal functionals, and a hybrid too can misplace such a shell."], "on DD-RSH-CAM": ["Our DFT code then relaxed the perfect cell and seven of the defect's structures in DD-RSH-CAM, on the same lattice. The perfect cell's atoms hardly moved. The valence-band top and the gap of 2.26 eV are DD-RSH-CAM's by our DFT code for the crystal's own cell, whose atoms were relaxed likewise, but on a k-mesh and with its symmetry kept. That hardly changed the gap. DD-RSH-CAM's share of exact exchange falls from 100% at short range to 11% at long range, which is the inverse of the crystal's electronic permittivity, and is half way between at 0.4 Å.", "At each structure's end our DFT code searched for a lower electronic state, with the net spin free. The atoms were held in that search, so it can miss a state that is lower only once they have moved. For the states that count it found none more than 0.03 eV lower.", "With r²SCAN, VASP also relaxed the states that are stable or nearly so in a larger supercell, of 96 atoms whose images lie 14.2 Å apart, and corrected them likewise. That changed their energies by −0.02 eV at +1 and −0.04 eV at 0. DD-RSH-CAM wasn't run in that cell, and its energies at those charges are given the same changes. Any other charge takes the change of the nearest one that was repeated without a trapped carrier. Where its own electron is spread and not trapped, that state takes the change of the one without it.", "As the Fermi level rises through the gap, the defect's charge goes from +1 to 0. (+1/0) lies 1.73 eV above the valence-band top and 0.53 eV below the conduction-band bottom. No negative state was found to be stable in the gap (but no starting structure put a second electron into the first one's distortion).", "Counting from the valence-band top, the study from r²SCAN's energies, in HSE06's gap of 2.2 eV, has (+1/0) at 1.64 eV. That puts (+1/0) 0.51 eV below HSE06's conduction-band bottom. That study's energy at a charge of 0 isn't plain r²SCAN's, whose self-interaction tends to spread a carrier. The trapped electron's energy is taken from its orbital, as calculated in the same structure without that carrier.", "At a charge of +1, it has 4 As at 2.59 Å, where In had 4 As at 2.61 Å. At a charge of 0, with one unpaired electron and 62% of the atoms' spin on one Hf, it has 4 As at 2.60 Å, where In had 4 As at 2.61 Å.", "The defect's own relaxation in DD-RSH-CAM gained 0.01 eV at +1, 0.00 eV at 0, 0.02 eV at −1, 0.02 eV at −2 and 0.01 eV at −3. With self-interaction taken out, the study in r²SCAN traps an electron 0.51 eV from the conduction-band bottom, at a charge of 0. Methods can differ by half an eV or more on such a carrier, even on one structure.", "At a charge of 0 the defect can capture a hole from the valence-band top, which frees 1.73 eV. The atoms then move, by 1.2 amu^½ Å in mass-weighted distance, and give 0.10 eV to phonons, so the emission peaks at 1.63 eV. Of that relaxation, 0.04 eV is the correction for the cell's size, mostly for the ions' polarisation beyond it. The motion and its forces are only those within the cell. They relax too little within the cell for the phonons' energy to be told from noise, but by a classical estimate the band is 0.17 eV wide at half its height at 300 K. As it came, that energy is 36 meV, for a Huang–Rhys factor of 2.7, which is only for information. The two states' parabolas cross 6.8 eV up, which is the classical barrier to capture without light. Any error in DD-RSH-CAM's gap passes into these energies. This isn't the light of a transition within Hf's own d or f shells, which wasn't calculated. With so little relaxation the barrier can't be told from noise either. This hybrid's light, as it's calculated here, wasn't checked against measurement.", "Where Hf has a partly filled d or f shell, its levels are less sure, since its starting structures and spins come from semilocal functionals, and a hybrid too can misplace such a shell."]}, "run_times": ["HSE06 single point, with a search for lower states, in our DFT code, 2 runs (48 atoms): 71 to 124 s each on 8 vCPUs (AMD EPYC, Intel Xeon).", "HSE06 relaxation, with a search for lower states, in our DFT code, 8 runs (48 atoms): 80 to 659 s each on 8 vCPUs (AMD EPYC, Intel Xeon).", "HSE06 band edges of the host in our DFT code, 2 runs (8 atoms): 7 to 12 s each on 16 vCPUs (AMD EPYC).", "HSE06 relaxation of the host's own cell in our DFT code (8 atoms): 13 s on 8 vCPUs (AMD EPYC).", "DD-RSH-CAM single point, with a search for lower states, in our DFT code, 2 runs (48 atoms): 67 to 121 s each on 8 vCPUs (AMD EPYC).", "DD-RSH-CAM relaxation, with a search for lower states, in our DFT code, 8 runs (48 atoms): 56 to 1,384 s each on 8 vCPUs (AMD EPYC, Intel Xeon).", "DD-RSH-CAM band edges of the host in our DFT code, 2 runs (8 atoms): 8 to 15 s each on 16 vCPUs (AMD EPYC).", "DD-RSH-CAM relaxation of the host's own cell in our DFT code (8 atoms): 19 s on 8 vCPUs (AMD EPYC).", "HSE06 single point of a reference in our DFT code, 2 runs (1 to 2 atoms): 15 to 21 s each on 8 vCPUs (AMD EPYC).", "r²SCAN single point, with a search for lower states, in our DFT code, 3 runs (48 atoms): 37 to 120 s each on 8 vCPUs (AMD EPYC, Intel Xeon).", "r²SCAN single point of a reference in our DFT code, 2 runs (1 to 2 atoms): 3 to 5 s each on 8 vCPUs (AMD EPYC)."]}